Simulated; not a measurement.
{"formula": "MgNi2F6", "space_group": "P-31m", "property": "lattice thermal conductivity", "of": {"temperature_K": 300}, "method": {"name": "the phonons' Boltzmann equation with three-phonon, four-phonon and isotope scattering but none by spins, and wave-like tunnelling between branches, on forces from r²SCAN+U", "program": "The DFT code, phono3py 4.13 and FourPhonon 1.3, with our own scripts for the force constants", "known_error": "In our test of r²SCAN near 300 K on 44 crystals that are bonded in three dimensions, it lay typically 13% above single crystals' measured values and 50% above polycrystals', and one in ten was off by a factor of 2. None of those was a metal or a magnet, or held hydrogen."}, "notes": ["The conductivity is a mean over directions, for the perfect lattice as it is at 0 K, whether or not that survives to this temperature.", "The force constants were fitted to the forces in 52 randomly displaced supercells, with Born charges found by perturbation theory with PBEsol+U, on the crystal as relaxed in that, with a U of 6.2 eV on Ni.", "The forces are those of the antiferromagnetic state that was calculated, at 0 K. Heat that the spins carry is left out, and so is their scattering of phonons. That scattering would lower the lattice's part, above all where the spins are disordered. In our test at 300 K, MnF₂, MnO and MnTe, and NiO and Fe₂O₃ with a U, came out at 0.7 to 1.4 times their measured conductivities, but Cr₂O₃ at 3.4 times.", "The strongest bonds set the cubic forces' share, which says little of a loosely held atom.", "The carriers' medians are weighted by the heat that each mode carries, and that of the free path needn't be the product of the other two. These medians follow whichever modes still carry the heat, so more scattering can raise them.", "Branches are counted from the lowest at each wavevector.", "The phonons' mesh has 1,331 wavevectors, and a listed mode's share of the heat is that of all its equivalent wavevectors together. The modes nearest Γ also stand for the longer waves that the mesh misses, so their shares, and those of the lowest frequencies, depend on the mesh.", "Tunnelling between branches is in the conductivity, and is left out of the shares of the heat and of the medians.", "The crystal is taken as perfectly ordered, and any mixing of its elements on one kind of site, as in a solid solution, would usually lower the conductivity, and greatly if their masses differ widely.", "The heat capacity and the diffusivity too are the vibrations' alone.", "Wavevectors q are in the reciprocal axes of the conventional cell.", "The remaining notes are on the crystal's structure and ground state.", "In our tests on five chlorides and bromides, the gap in r²SCAN with a U was up to 1.5 eV too narrow. We have tested no fluoride, whose gap may be several eV too narrow.", "r²SCAN+U can choose the wrong magnetic order, or give one to a crystal that really has none."], "caution": "The crystal's structure or ground state is in some doubt; see the notes after the results.", "structure": {"cell": {"a": 5.041, "c": 4.436}, "sites": [["Mg", "1a", 0, 0, 0], ["Ni", "2d", "1/3", "2/3", 0.5], ["F", "6k", 0.3305, 0, 0.2554]], "relaxed_in": "r²SCAN+U (U = 2.4 eV on Ni)", "starting_structure": "a calculated one from the Alexandria database"}, "values": {"conductivity_W_per_m_K": 11, "conductivity_by_axis_W_per_m_K": {"a": 12, "b": 12, "c": 9.6}, "isotopically_pure_conductivity_W_per_m_K": 11, "conductivity_in_100_nm_grains_W_per_m_K": 8.1, "conductivity_by_axis_within_one_100_nm_grain_W_per_m_K": {"a": 8.6, "b": 8.6, "c": 7.0}, "frequency_below_which_heat_is_carried_in_100_nm_grains_cm-1": {"50%": 120, "90%": 296}, "percent_of_heat_by_the_lowest_three_branches_in_100_nm_grains": 57, "lattice_thermal_diffusivity_mm2_per_s": 3.5, "isochoric_heat_capacity_MJ_per_m3_K": 3.17, "heat_carriers": {"median_free_path_nm": 23, "median_speed_km_per_s": 2.9, "median_lifetime_ps": 6.8, "percent_of_heat_capacity_that_carries_half_the_heat": 2.1}, "frequency_below_which_heat_is_carried_cm-1": {"50%": 93, "90%": 255}, "percent_of_heat_by_frequency_cm-1": {"0 to 50": 24, "50 to 100": 30, "100 to 150": 17, "150 to 200": 10, "200 to 250": 9, "250 to 300": 4, "300 to 350": 4, "over 350": 3}, "percent_of_heat_by_branch": {"1": 29, "2": 16, "3": 23, "4": 5, "5": 3, "6": 4, "7 to 27": 21}, "modes_that_carry_the_most_heat": [{"branch": 3, "at": "q = (1/11, 0, 0)", "equivalent_wavevectors": 6, "frequency_cm-1": 45, "speed_km_per_s": 6.3, "lifetime_ps": 37, "percent_of_heat": 4.7}, {"branch": 1, "at": "q = (1/11, 0, 1/11)", "equivalent_wavevectors": 12, "frequency_cm-1": 27, "speed_km_per_s": 2.9, "lifetime_ps": 99, "percent_of_heat": 4.5}, {"branch": 1, "at": "q = (1/11, 0, 0)", "equivalent_wavevectors": 6, "frequency_cm-1": 23, "speed_km_per_s": 3.3, "lifetime_ps": 93, "percent_of_heat": 3.2}, {"branch": 3, "at": "q = (1/11, 0, 1/11)", "equivalent_wavevectors": 12, "frequency_cm-1": 63, "speed_km_per_s": 6.1, "lifetime_ps": 13, "percent_of_heat": 2.8}, {"branch": 3, "at": "q = (0, 0, 1/11)", "equivalent_wavevectors": 2, "frequency_cm-1": 37, "speed_km_per_s": 5.3, "lifetime_ps": 61, "percent_of_heat": 2.0}, {"branch": 2, "at": "q = (1/11, 0, 1/11)", "equivalent_wavevectors": 12, "frequency_cm-1": 35, "speed_km_per_s": 3.7, "lifetime_ps": 23, "percent_of_heat": 1.7}, {"branch": 2, "at": "q = (1/11, 0, 0)", "equivalent_wavevectors": 6, "frequency_cm-1": 27, "speed_km_per_s": 3.9, "lifetime_ps": 31, "percent_of_heat": 1.5}, {"branch": 1, "at": "q = (1/11, 0, 2/11)", "equivalent_wavevectors": 12, "frequency_cm-1": 47, "speed_km_per_s": 3.5, "lifetime_ps": 22, "percent_of_heat": 1.2}], "heat_capacity_weighted_anharmonic_linewidth_percent_of_frequency": 1.2, "cubic_forces_at_classical_thermal_displacements_percent_of_harmonic": 19, "four_phonon_percent_of_heat_carrying_phonons_scattering": 6, "tunnelling_percent_of_conductivity": 3}, "ground_state": {"method": "r²SCAN+U", "program": "dft", "energy_above_hull_meV_per_atom": 28, "magnetic_order": "antiferromagnetic", "kind_of_order_is_decided_in_this_method": false}, "notes_on_the_results": {"notes": ["The conductivity would be 7% higher without four-phonon scattering, and unchanged in the relaxation-time approximation.", "Our own correction for the longest sound waves, which phono3py's mesh samples poorly, gives 9% of the conductivity.", "The grains' walls are taken to scatter every phonon. The conductivity in grains includes 0.39 W/(m K) of tunnelling, which was calculated again with the walls' scattering added to the modes' widths. The values by axis within one grain include tunnelling.", "Tunnelling isn't calculated again for the mean values without four-phonon scattering and with one isotope of each element, but is held at 0.38 W/(m K).", "By the fitted force constants, the lowest optical mode at Γ is 144 cm⁻¹, with 78% of its kinetic energy on Ni and 22% on F; and the lowest mode of the waves that double the cell, at L, is 98 cm⁻¹, with 59% of its kinetic energy on Ni and 32% on F. A mode can be low because its atoms are heavy, so these shares needn't show which atom is held most loosely.", "A separate calculation of its harmonic spectrum, by frozen waves, found no imaginary mode at its own wavevectors.", "The remaining notes are on the crystal's structure and ground state.", "The magnetic order is undecided, since the lowest states are too close to rank with confidence.", "The gap depends on the order: in r²SCAN+U and on the same k-points, another state, with a net moment of 4.0 μB per formula unit, has a gap that is 0.15 eV narrower."]}, "run_times": {"this_property": ["Drawing of randomly displaced supercells: 3 s on 4 vCPUs (AMD EPYC).", "r²SCAN+U single point, 56 runs (spin-polarised): from 11 s (54 atoms, 6 k-points) to 44 s (90 atoms, 2×2×2 k-mesh) on 16 vCPUs (AMD EPYC), summing to 23 min.", "PBEsol+U single point, 2 runs (18 atoms, spin-polarised): 8 s (48 k-points) and 21 s (320 k-points) on 4 vCPUs (AMD EPYC).", "PBEsol+U relaxation (18 atoms, 48 k-points, spin-polarised, 5 steps): 15 s on 4 vCPUs (AMD EPYC).", "PBEsol+U single point with band energies, 3 runs (18 atoms, 320 k-points, spin-polarised): from 10 s (bands at 25 k-points) to 15 s (bands at 42 k-points) on 16 vCPUs (AMD EPYC), summing to 36 s.", "PBEsol+U DFPT permittivity and Born charges with their ground state (18 atoms, 48 k-points, further k-points of its own for the field's response, spin-polarised): 20 s on 16 vCPUs (AMD EPYC).", "phono3py and FourPhonon, phonon Boltzmann transport with three-phonon scattering and randomly sampled four-phonon processes, after a fit of force constants to given forces (9 atoms, 1,331 three-phonon q-points): 5.7 min on 16 vCPUs (AMD EPYC).", "Together these used 7.9 vCPU-hours."]}}